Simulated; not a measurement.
{"property": "XPS core-level shifts at a defect", "host": "zinc-blende InP", "formula": "InP", "space_group": "F-43m", "defect": "Sn on a site of In", "symbol": "Sn_In(+1)", "charge": 1, "series": ["Core-level shifts of the host's atoms around a guest on a site of In in zinc-blende InP"], "method": "Every value is calculated by DFT, and not measured, in the plane-wave PAW program VASP 6.6.1. The cell has 216 sites, on a lattice from r²SCAN in our DFT code, with one mean-value k-point, a cutoff of 320 eV and the PAW files In, P_GW and Sn_d. The In that gets a hole has In_d instead, whose d shell is in the valence, both with the hole and without, but not in the relaxation or the table of atoms. The start is the lowest state of this charge in an earlier search of many sites, shapes and spins, in r²SCAN and HSE06. Its relaxation is in the meta-GGA r²SCAN, as a closed shell. That state's bonds, charges and core levels are used to choose at most three atoms, within 5.5 Å of the defect. On that structure, r²SCAN, the screened hybrid HSE06 and the GGA PBEsol give each one's binding energy as the difference of two total energies (ΔSCF), without and with a whole core hole. Its electron leaves the cell, the valence electrons relax, and the atoms and the other core electrons are held. The hole has no spin, and there is no spin–orbit coupling. Such an energy holds a constant of the PAW file, so only its shift is given, from a reference in the same supercell. Our own code aligns each cell with the perfect one by its far atoms' core levels, and takes out the potential of a charged defect's images, as Kumagai and Oba's point charges (Phys. Rev. B 89, 195205) in the crystal's calculated static permittivity. Bader charges are from critic2, with the smooth valence density summed in the whole density's basins, so they can differ from all-electron ones. The warm-ups start from neutral atoms' density, which in a charged cell draws a harmless warning from VASP's mixer (BRMIX).", "definitions": "A positive shift is to a higher binding energy. It's that between two peaks of one sample, with one Fermi level, in the limit of few defects. A defect that moves the Fermi level also moves all the peaks together, which isn't counted. A charged defect's own potential is counted, with no screening by free carriers or by a nearby defect of the other sign. The initial-state part is from the Kohn–Sham core level in the ground state, and the screening part is the rest, which is negative where the electrons screen the hole better than at the reference. The final state is the one that an SCF with a closed shell reached, and there are no satellites, widths or intensities. Few atoms lie beside a dilute defect, so a shift doesn't show that its peak could be seen. A small v is a vacancy.", "lab_check": "This method missed its lab check, whose mark was a mean miss of 25%. On 36 shifts of a host's atom with one or two known bonds changed, r²SCAN's mean miss was 0.63 eV, or 56% of the measured shifts' mean size (59% in HSE06 and 52% in PBEsol). Of the 34 that were measured at 0.3 eV or more, it gave 33 the right sign and 1 almost no shift, but it gave the smaller shift of Si–H in silicon the wrong sign. All are lines of O, C, Si, Ge or As, so no metal's line was checked, and none was measured at a lone defect in a bulk crystal. They are of the same bond at a surface, at an interface or in a film, where its strain, screening and charge differ. Our shift was too large in 13 of the 14 where our defect was charged (mostly O–H), and too small in 15 of the 22 where it was neutral. On 6 shifts between two forms of a guest, mostly in heavily doped or implanted samples, r²SCAN's mean miss was 2.55 eV (89%), with every sign right. Most of that miss is from two shifts in SiO₂ between forms of opposite charge, which it made about 2.5 times too large.", "known_error": "In our tests in r²SCAN, a cell about twice as large moved 35 shifts at 16 charged defects by a mean 0.02 eV (1.5% of their mean size) and at most 0.08, and 12 shifts at 6 neutral ones by a mean 0.04 eV (6%) and at most 0.15, at a deep defect in silicon. A cutoff of 600 eV with harder PAW files for the light elements moved 20 shifts by a mean 0.01 eV (0.7%). Like atoms' core levels in the perfect cells differ by up to 0.04 eV, and mostly by under 0.01, so a shift of under 0.1 eV means little. Searching 61 defects again, with three times the random moves, found a lower state at 7 of their 183 stable charges (4%).", "notes": ["Sn's own line isn't given, as this defect is the reference for Sn's other forms in this crystal.", "With one k-point, atoms that should be alike beside a deep defect in silicon can differ in their places and shifts, and the most shifted of them is the one given. This host's narrow gap probably gives it the same error.", "In our tests on a few gas molecules, the frozen core of this PAW file for P made P 2p shifts about 8% larger than all-electron ΔSCF's in PySCF."], "lines": [{"line": "P 2p", "atom": "P3", "which": "the P whose bonds the defect changes most, or one of several such, which is on or near a site of its own, 2.5 Å from the nearest part of the defect", "neighbours_in_r²SCAN": "1 Sn at 2.53 Å and 3 In at 2.60 Å", "Bader_charge_in_r²SCAN_e": -0.82, "against": "the line of P in the perfect crystal", "shift_eV": {"r²SCAN": 0.59, "HSE06": 0.59, "PBEsol": 0.54}, "agreement_between_methods": "The three methods agree on the sign. They span 0.05 eV, or 9% of their mean size.", "parts_in_r²SCAN_eV": {"initial_state": 0.61, "screening": -0.02}, "alignment_and_images_included_in_r²SCAN_eV": 0.19, "reference_sites_in_r²SCAN": [{"neighbours": "4 In at 2.56 Å", "Bader_charge_e": -0.82}]}, {"line": "In 3d", "atom": "In14", "which": "of the In at and around the defect, the one with the largest initial-state shift, which is on or near a site of its own, 4.2 Å from the nearest part of the defect", "neighbours_in_r²SCAN": "4 P at 2.55 to 2.60 Å", "Bader_charge_in_r²SCAN_e": 0.82, "against": "the line of In in the perfect crystal", "shift_eV": {"r²SCAN": 0.28, "HSE06": 0.29, "PBEsol": 0.27}, "agreement_between_methods": "The three methods agree on the sign. They span 0.02 eV, or 7% of their mean size.", "parts_in_r²SCAN_eV": {"initial_state": 0.29, "screening": -0.01}, "alignment_and_images_included_in_r²SCAN_eV": 0.18, "reference_sites_in_r²SCAN": [{"neighbours": "4 P at 2.56 Å", "Bader_charge_e": 0.82}]}], "structure_in_r²SCAN": {"shape": "One Sn lies on a 4-fold site of In, with 4 P at 2.53 Å.", "largest_force_eV_per_Å": 0.02, "triplet_above_the_closed_shell_at_this_structure_and_k_point_eV": 1.66, "nearest_and_most_shifted_atoms": {"columns": "atom, x, y and z (Å from the defect's middle), Bader charge (e), and initial-state shift (eV; In 3d and P 2p) from its own site in the perfect crystal, or for one of the defect's own atoms from its reference. The initial-state shifts of In are rough here, with the d shell frozen, which has moved them by up to 0.6 eV, or more than their size", "rows": ["Sn1 0.000 0.000 0.000 +1.01 –", "P2 -1.459 1.459 -1.458 -0.82 +0.61", "P3 -1.457 -1.460 1.461 -0.82 +0.61", "P4 1.461 -1.461 -1.457 -0.82 +0.61", "P5 1.460 1.458 1.461 -0.82 +0.61", "In6 -0.027 -2.965 -2.961 +0.82 +0.30", "In7 0.028 2.964 -2.962 +0.82 +0.30", "In8 -2.962 -2.964 -0.026 +0.82 +0.30", "In9 -2.964 2.964 0.029 +0.82 +0.30", "In10 2.965 0.028 -2.962 +0.82 +0.30", "In11 -2.965 -0.028 -2.963 +0.82 +0.29", "In12 2.966 2.963 -0.026 +0.82 +0.30", "In13 -0.028 2.962 2.967 +0.82 +0.30", "In14 -2.963 0.027 2.966 +0.82 +0.30", "In15 2.966 -2.964 0.032 +0.82 +0.30", "In16 0.030 -2.963 2.967 +0.82 +0.30"]}, "primitive_cell_Å": ["2.9534 -2.9534 0.0000", "-2.9534 0.0000 -2.9533", "2.9534 2.9534 0.0000"], "supercell_matrix": [[-3, -6, -3], [-3, 0, 3], [-3, 0, -3]], "nearest_image_Å": 17.7}, "run_times": ["r²SCAN relaxation in VASP, with core levels and a triplet's single point (216 atoms): 741 s on 16 vCPUs (AMD EPYC).", "r²SCAN relaxation of the perfect cell in VASP, with core levels (216 atoms): 286 s on 16 vCPUs (Intel Xeon).", "r²SCAN single point in VASP, and its Bader charges in critic2, 2 runs (216 atoms): 446 to 501 s each on 16 vCPUs (AMD EPYC, Intel Xeon).", "r²SCAN single points without a core hole and with each, in VASP, from a semilocal warm-up, 4 runs (216 atoms): 763 to 2,035 s each on 16 vCPUs (AMD EPYC).", "HSE06 single point without a core hole, in VASP, from a semilocal warm-up, 4 runs (216 atoms): 1,740 to 2,700 s each on 16 vCPUs (AMD EPYC, Intel Xeon).", "HSE06 single point with a core hole, in VASP, from a semilocal warm-up, 4 runs (216 atoms): 1,647 to 2,738 s each on 16 vCPUs (AMD EPYC).", "PBEsol single points without a core hole and with each, in VASP, from a semilocal warm-up, 4 runs (216 atoms): 291 to 674 s each on 16 vCPUs (AMD EPYC).", "PBEsol single point without a core hole, in VASP, from a semilocal warm-up (216 atoms): 126 s on 16 vCPUs (Intel Xeon)."]}